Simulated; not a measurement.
{"formula": "Zr6PdP2", "space_group": "P-62m", "property": "relaxed structure and formation energy", "method": {"name": "r²SCAN", "program": "dft", "known_error": "On compounds other than oxides and halides in our tests, it missed measured formation enthalpies by 0.06 eV per atom and volumes by 1.6% on average. Its competing phases and elements may have used any of our builds. Put on one zero, their energies agreed within 0.13 meV per atom in nine of ten, but about one magnetic run in fifty ended in another state."}, "notes": ["A learned potential took the relaxation's first steps, and DFT finished it. No distortion of lower symmetry was looked for, except any that an order of spins or orbitals brings, so the crystal may be unstable against one.", "The hull is built from a list of measured and predicted phases of these elements, in the same method. Most of those were relaxed by a learned potential and then loosely by DFT, which in a few left the potential's cell as it was.", "In our tests the cohesive energies of 22 transition metals missed by 0.4 eV per atom on average, and a compound carries its elements' errors in proportion.", "The states at the Fermi level are averaged over about 0.1 eV.", "A label such as Zr1 counts that element's sites, in the structure's order.", "Our list of phases has no other structure of this formula, so none was compared."], "values": {"formation_energy_eV_per_atom": -0.881, "energy_above_hull_meV_per_atom": 87, "cohesive_energy_eV_per_atom": 5.88, "band_gap_eV": 0.0, "states_at_fermi_level_per_eV_per_atom": 0.73, "unenhanced_sommerfeld_coefficient_mJ_per_K2_per_mol_of_atoms": 1.71, "density_g_per_cm3": 6.83, "volume_Å3_per_atom": 19.34, "magnetic_order": "none", "dimensions_of_bonding": 3, "is_polar": false, "nearest_neighbours_Å": {"Zr–Pd": 2.67, "Zr–P": 2.77}, "neighbours": {"Zr1": "4 P at 2.88 Å, 8 Zr (2 at 3.00, 4 at 3.27 and 2 at 3.65 Å) and 1 Pd at 3.09 Å", "Zr2": "2 Pd at 2.67 Å, 2 P at 2.77 Å and 10 Zr at 3.00 to 3.65 Å", "Pd": "9 Zr (6 at 2.67 and 3 at 3.09 Å)", "P": "9 Zr (3 at 2.77 and 6 at 2.88 Å)"}, "shortest_distances_of_other_pairs_Å": {"Pd–Pd": 3.65}, "lowest_mixture_of_other_formulas": [{"formula": "Zr3P", "space_group": "P4_2/n", "share_of_atoms": 0.533, "formation_energy_eV_per_atom": -0.944, "structure_is_from": "the Materials Project"}, {"formula": "Zr7P4", "space_group": "C2/m", "share_of_atoms": 0.244, "formation_energy_eV_per_atom": -1.286, "structure_is_from": "the Materials Project"}, {"formula": "ZrPd", "space_group": "Cmcm", "share_of_atoms": 0.222, "formation_energy_eV_per_atom": -0.68, "structure_is_from": "the Materials Project"}], "energy_above_that_mixture_meV_per_atom": 87}, "structure": {"cell": {"a": 7.417, "c": 3.654}, "sites": [["Zr", "3f", 0.4172, 0, 0], ["Zr", "3g", 0.7377, 0, 0.5], ["Pd", "1a", 0, 0, 0], ["P", "2d", "1/3", "2/3", 0.5]], "relaxed_in": "r²SCAN", "before_relaxation": {"source": "a calculated one from the Alexandria database", "space_group": "P-62m", "cell": {"a": 7.43, "c": 3.662}, "sites": [["Zr", "3f", 0.417, 0, 0], ["Zr", "3g", 0.7353, 0, 0.5], ["Pd", "1a", 0, 0, 0], ["P", "2d", "1/3", "2/3", 0.5]]}}, "notes_on_the_results": {"notes": ["Through its 4 P, Zr1 shares edges with 8 Zr, and corners with 16 Zr (Zr–P–Zr 71 to 140°). Through its 2 P, Zr2 shares edges with 2 Zr, and corners with 12 Zr (Zr–P–Zr 71 to 140°). That count leaves out Pd.", "The formation energy is relative to ω-Zr (lower in r²SCAN than its usual form), fcc Pd (ferromagnetic in r²SCAN, unlike the real metal; the moments lower that metal by about 10 meV per Pd atom) and black P (measured enthalpies usually start from red P or else from white P, which lies higher).", "No lower state came from starting with parallel or opposed spins."]}, "run_times": {"relaxation_and_ground_state": ["The learned potential PET-MAD, first guess at the structure, which DFT may not use (9 atoms): 13 s on 4 vCPUs (AMD EPYC).", "r²SCAN single point, 10 runs (9 atoms): from 11 s (250 k-points, light settings) to 40 s (250 k-points, spin-polarised, light settings) on 4 vCPUs (Intel Xeon), summing to 4.0 min.", "r²SCAN single point, 2 runs (18 atoms, spin-polarised, light settings): 23 s (5×5×5 k-mesh) and 53 s (180 k-points) on 16 vCPUs (Intel Xeon).", "r²SCAN relaxation (9 atoms, 250 k-points, 6 steps): 29 s on 4 vCPUs (Intel Xeon).", "r²SCAN single point with band energies (9 atoms, 297 k-points, bands at 132 k-points): 6 s on 16 vCPUs (AMD EPYC).", "Together these used 41 vCPU-minutes."]}}